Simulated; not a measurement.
{"formula": "W", "space_group": "Im-3m", "property": "sound speeds, the Debye temperature, and rough estimates of the thermal conductivity", "method": {"name": "Christoffel's equation for sound, starting from the crystal as relaxed in SCAN", "program": "VASP 6.6.1", "run_in": "SCAN", "by_quantity": ["Debye temperature, longitudinal speed of sound, transverse speed of sound: SCAN, from the elastic constants"], "in_general": "The elastic constants, from strained cells in the ground state's own method, give the speeds and the Debye temperature. Cahill's model gives the conductivity of a glass, and Slack's formula a rough one for the crystal, with no scattering calculated and the anharmonicity guessed from Poisson's ratio. In our test on 51 measured crystals, with r²SCAN's elastic constants, Slack's was typically off by a factor of 2.6, either way. The ground state's own program gives the stresses. Our own scripts fit the elastic constants to them, and apply the published formulas."}, "values": {"longitudinal_sound_speed_of_a_polycrystal_in_km/s": 5.26, "shear_sound_speed_of_a_polycrystal_in_km/s": 2.84, "Debye_mean_of_the_sound_speeds_in_km/s": 3.16, "highest_sound_speed_in_any_direction_in_km/s": 5.4, "lowest_sound_speed_in_any_direction_in_km/s": 2.71, "acoustic_impedance_of_a_polycrystal_in_MRayl": 102.7, "Debye_temperature_from_the_elastic_constants_in_K": 377, "least_lattice_thermal_conductivity_at_300_K_by_Cahill's_model_in_W/(m_K)": 0.87, "lattice_thermal_conductivity_at_300_K_by_Slack's_formula_in_W/(m_K)": null}, "structure": {"cell": {"a": 3.149}, "sites": [["W", "2a", 0, 0, 0]], "relaxed_in": "SCAN", "starting_structure": "a measured one from the Crystallography Open Database"}, "notes_on_the_results": {"notes": ["Sound, from the elastic constants by VASP's SCAN: in a polycrystal 5.26 km/s lengthwise and 2.84 in shear, from a bulk modulus of 330 GPa, a shear modulus of 157 GPa and a density of 19.55 g/cm³. Its acoustic impedance is 102.7 MRayl.", "The three waves' speeds in km/s are 5.40, 2.71 and 2.71 along a. Over all directions they range from 2.71 to 5.40.", "Debye temperature: 377 K, from a mean speed of 3.16 km/s, which is over the single crystal's directions and weights the slowest waves most.", "Cahill's model gives 0.87 W/(m K) at 300 K for the conductivity that its lattice would have as a glass, which is roughly the least that it could have.", "In SCAN it is a metal, whose electrons carry and scatter heat, so Slack's estimate is left out."]}, "run_times": {"this_calculation": ["The learned potential PET-OMat, finite-difference Hessian to precondition DFT's relaxation, 2 runs (1 atom): 1 s each on 4 vCPUs (AMD EPYC).", "VASP, SCAN relaxation in a fixed cell for the elastic constants, 2 runs (1 atom, 30×30×30 k-mesh, 1 step): 4.0 to 4.3 min each on 16 vCPUs (AMD EPYC).", "Together these used 2.2 vCPU-hours."]}}